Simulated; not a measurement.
{"material": "amorphous SiO₂/largely crystalline HfO₂ with an oxide layer of 75% Sn and 25% La", "family": "dipole layers between amorphous silica and largely crystalline hafnia", "design": {"dopant": "Sn", "codopant": "La", "share": 25}, "added_cations_1e14_per_cm2": {"La": 1.81, "Sn": 5.44}, "method": "Learned potentials made this structure. NEP89 quenched the two films, and PET-MAD relaxed them, and then, with every mass set to 25 u, melted the middle of the stack at 5000 K, held it at 3200 K for 4.5 ps, cooled it to 1400 K in 9 ps and then to 100 K, and relaxed it. r²SCAN at 500 eV (PAW, Γ point, dipole correction) then relaxed it for up to 12 steps, towards 0.12 eV/Å. Atoms tagged 0 stayed where the potentials put them, and those tagged 2 moved as one body. The undoped stacks' and crystalline oxides' values were calculated beforehand in the DFT code, with the same PAW files. A threshold shift is the vacuum step of a blank, which is the same stack with a layer of HfO₂, less this stack's.", "check_against_measurements": "This method missed its check: for six elements, differences between mean shifts were 0.32 V off, where 0.25 was allowed and predicting no change gives 0.44. That supports a large change's direction, and not its size. The other quantities are unchecked. No measured shift was compared for Sn.", "limits": "There is no silicon channel, gate metal or fixed charge, and the layer was put at the interface by hand. The potentials have no explicit long-range electrostatics. PET-MAD's energies favour large dipoles more than r²SCAN's do, so it probably exaggerates differences between layers. The slab's free faces can set its gap. The melt's height is fixed by an assumed volume for each oxide, which the added thickness mostly repeats.", "note": "This is one small glass. Its step scatters from glass to glass by 0.6 to 1.2 V, depending on the layer, so only the mean of many is a prediction. A state's shares are as the DFT code divides it among the atoms, and another division would give other shares.", "zero_of_the_shifts": "The blank only adds HfO₂ to HfO₂, which should shift nothing, yet its vacuum step lies 0.26 ± 0.05 V from that of the stack with no layer, for an unknown cause. So the zero of these shifts is unsure by about that much, and those from the blank were mostly more negative than the measured ones. This layer's mean shift is negative from the blank and positive from the stack with no layer, so the calculation doesn't show which way it moves a threshold.", "threshold_shift_of_all_cells_V": {"mean": -0.218, "standard_error": 0.074, "cells": 124, "mean_from_the_stack_with_no_layer": 0.048}, "r2SCAN": {"vacuum_step_hafnia_less_silica_eV": -2.498, "slab_gap_eV": 2.342, "highest_filled_state_shares": {"O": 0.96, "Si": 0.03, "Hf": 0.0, "La": 0.0, "Sn": 0.02}, "lowest_empty_state_shares": {"O": 0.55, "Si": 0.02, "Hf": 0.05, "La": 0.0, "Sn": 0.38}, "threshold_shift_V": 0.879, "largest_force_left_eV_per_angstrom": 0.095, "dopants": {"La": {"effective_coordination_number": 6.04, "oxygen_bond_angstrom": 2.442, "share_of_its_oxygens_on_Si": 0.5, "share_of_its_oxygens_on_Hf": 0.33}, "Sn": {"effective_coordination_number": 5.03, "oxygen_bond_angstrom": 2.023, "share_of_its_oxygens_on_Si": 0.52, "share_of_its_oxygens_on_Hf": 0.28}}, "Si_O_Si_bridges": 39, "oxygens_on_one_Si": 18, "O_O_bonds": 0}, "structure_from_the_learned_potentials": {"cell_angstrom": [10.5, 10.5, 30.0], "elements": "O O O O O O Si Si O Si Si O Si Si O O O Si O O O O O Si O Si O O O O O O Si O O Si Si Si O Si O O O O Si O O O Si O O Si Si Si O Si O O O Si O Si O O O Si O O O Si O O O Hf O Hf O O Hf O O O O O Hf Hf O O O O O O Hf O Hf O O O O Hf O O O O O O Hf Hf Hf Hf O O Hf O O O Hf Hf O O O Hf O O O Hf Hf Hf O Hf O O O Hf Hf O O Hf O O O O O Hf O La O O O O O Sn O Sn O O Sn O Sn Sn O O O O Sn La O", "tags": "01001011010111000000111110000110010111011001010100001110001000111111111121122112221212221211211211112221111212112222212221212222212112111211211111111111111111111111111", "positions_angstrom": [[6.141, 8.973, 7.674], [0.32, 7.198, 13.692], [9.391, 1.949, 9.434], [10.166, 5.298, 6.628], [0.799, 7.67, 10.219], [6.963, 2.756, 8.787], [8.34, 3.186, 9.536], [9.646, 9.917, 12.492], [1.742, 6.793, 5.856], [4.253, 8.788, 10.962], [8.683, 5.002, 7.234], [8.838, 0.462, 11.52], [6.493, 2.983, 11.913], [4.493, 7.721, 16.634], [5.403, 3.307, 6.829], [3.148, 7.397, 8.033], [1.824, 9.548, 8.358], [3.17, 6.574, 6.628], [3.683, 3.306, 8.807], [4.172, 9.455, 9.424], [5.307, 8.915, 12.301], [6.782, 1.986, 13.164], [0.022, 5.059, 15.259], [3.863, 3.244, 10.44], [4.292, 7.243, 10.548], [0.199, 6.823, 6.379], [8.494, 9.266, 6.95], [4.538, 7.1, 5.9], [6.724, 8.22, 5.379], [4.136, 4.796, 10.955], [4.86, 7.937, 15.018], [7.877, 6.436, 7.013], [0.592, 8.653, 8.944], [0.809, 5.12, 11.61], [10.077, 9.801, 9.428], [9.039, 0.417, 9.912], [10.26, 3.516, 14.916], [5.878, 8.309, 13.73], [7.638, 0.006, 9.189], [7.137, 5.821, 12.277], [5.581, 7.947, 17.818], [3.407, 5.007, 6.88], [8.854, 4.558, 8.808], [6.36, 4.416, 12.755], [5.357, 8.448, 6.318], [6.56, 6.095, 10.797], [4.016, 9.436, 6.66], [2.883, 9.227, 11.622], [8.147, 7.855, 6.168], [7.968, 3.675, 6.549], [6.979, 1.038, 6.841], [7.304, 10.127, 7.662], [2.163, 10.036, 12.804], [5.07, 5.902, 10.215], [6.366, 6.771, 13.393], [4.506, 4.257, 7.796], [0.11, 7.644, 7.781], [5.345, 5.358, 8.709], [4.018, 6.182, 16.724], [3.329, 9.028, 8.108], [9.567, 7.525, 5.4], [6.842, 2.643, 7.177], [7.833, 3.287, 11.064], [2.496, 2.797, 11.113], [2.158, 9.13, 14.159], [7.449, 2.592, 14.512], [5.235, 2.514, 11.012], [2.367, 5.546, 14.105], [8.696, 5.789, 12.279], [1.03, 6.247, 14.754], [10.13, 2.708, 16.311], [0.699, 10.267, 12.204], [10.355, 3.592, 24.619], [5.038, 6.414, 20.519], [8.637, 2.928, 18.973], [10.353, 10.282, 23.094], [5.104, 9.164, 22.806], [8.577, 5.415, 19.051], [6.969, 4.033, 19.384], [5.103, 6.442, 22.607], [5.104, 3.912, 22.797], [6.852, 3.593, 24.616], [3.462, 2.5, 20.184], [8.603, 9.167, 22.801], [5.143, 1.392, 20.4], [6.853, 5.031, 23.087], [10.356, 6.398, 24.559], [10.351, 1.149, 24.57], [9.418, 0.58, 18.755], [1.602, 9.162, 22.802], [10.358, 0.034, 20.986], [3.274, 5.368, 20.946], [1.603, 7.69, 24.191], [3.557, 7.786, 20.252], [0.361, 1.302, 17.405], [8.604, 3.917, 22.805], [10.287, 7.801, 20.774], [5.333, 5.156, 18.989], [7.754, 1.352, 15.554], [8.499, 6.818, 20.498], [5.111, 1.191, 22.61], [8.603, 6.444, 22.604], [3.35, 8.838, 24.621], [6.588, 7.782, 20.436], [10.423, 2.644, 20.834], [3.309, 8.846, 17.04], [8.698, 1.474, 20.47], [1.603, 2.443, 24.195], [10.272, 4.141, 19.393], [5.103, 7.691, 24.194], [1.0, 2.904, 14.048], [1.586, 0.184, 18.913], [10.356, 5.029, 23.088], [3.354, 6.396, 24.563], [1.608, 6.439, 22.605], [10.352, 8.839, 24.618], [3.353, 10.276, 23.093], [1.581, 6.664, 20.444], [6.853, 6.399, 24.562], [6.854, 8.84, 24.619], [8.604, 1.197, 22.61], [3.191, 9.368, 19.123], [1.605, 3.91, 22.801], [10.162, 9.715, 16.733], [3.355, 3.59, 24.618], [3.354, 5.028, 23.088], [8.603, 7.694, 24.189], [5.105, 2.445, 24.192], [3.356, 1.148, 24.562], [10.317, 9.283, 19.35], [1.6, 1.19, 22.612], [8.562, 8.354, 18.979], [4.651, 0.745, 15.606], [6.854, 10.282, 23.094], [1.549, 9.082, 15.938], [1.463, 8.18, 18.956], [6.807, 2.6, 20.798], [8.604, 2.444, 24.196], [3.287, 0.044, 20.923], [7.121, 10.245, 17.252], [6.858, 1.15, 24.57], [4.983, 10.398, 18.975], [7.041, 0.058, 20.6], [1.682, 1.55, 20.498], [1.309, 5.405, 18.912], [4.66, 5.032, 14.738], [10.349, 5.328, 21.003], [6.894, 5.313, 21.012], [9.167, 8.469, 12.018], [1.328, 7.138, 16.069], [1.795, 0.738, 16.121], [3.111, 1.85, 14.888], [5.764, 2.455, 18.465], [8.386, 9.935, 15.605], [6.363, 3.307, 15.531], [3.696, 3.351, 13.582], [6.003, 1.507, 16.728], [3.468, 3.285, 16.265], [2.009, 4.008, 12.63], [10.34, 6.849, 11.788], [1.175, 2.708, 18.661], [2.936, 0.864, 13.209], [7.053, 9.158, 14.392], [8.807, 3.38, 14.19], [6.709, 9.207, 18.959], [3.271, 4.226, 18.235], [9.584, 10.244, 14.096]]}, "structure_after_r2SCAN": {"cell_angstrom": [10.5, 10.5, 30.0], "elements": "O O O O O O Si Si O Si Si O Si Si O O O Si O O O O O Si O Si O O O O O O Si O O Si Si Si O Si O O O O Si O O O Si O O Si Si Si O Si O O O Si O Si O O O Si O O O Si O O O Hf O Hf O O Hf O O O O O Hf Hf O O O O O O Hf O Hf O O O O Hf O O O O O O Hf Hf Hf Hf O O Hf O O O Hf Hf O O O Hf O O O Hf Hf Hf O Hf O O O Hf Hf O O Hf O O O O O Hf O La O O O O O Sn O Sn O O Sn O Sn Sn O O O O Sn La O", "tags": "01001011010111000000111110000110010111011001010100001110001000111111111121122112221212221211211211112221111212112222212221212222212112111211211111111111111111111111111", "positions_angstrom": [[6.141, 8.973, 7.674], [0.4, 7.364, 13.502], [9.391, 1.949, 9.434], [10.166, 5.298, 6.628], [0.827, 7.678, 10.212], [6.963, 2.756, 8.787], [8.343, 3.184, 9.525], [9.612, 9.896, 12.445], [1.742, 6.793, 5.856], [4.224, 8.788, 10.932], [8.683, 5.002, 7.234], [8.812, 0.482, 11.518], [6.479, 3.021, 11.872], [4.394, 7.827, 16.505], [5.403, 3.307, 6.829], [3.148, 7.397, 8.033], [1.824, 9.548, 8.358], [3.17, 6.574, 6.628], [3.683, 3.306, 8.807], [4.172, 9.455, 9.424], [5.299, 8.95, 12.22], [6.752, 2.02, 13.119], [-0.048, 5.228, 15.014], [3.846, 3.25, 10.424], [4.223, 7.233, 10.559], [0.199, 6.823, 6.379], [8.494, 9.266, 6.95], [4.538, 7.1, 5.9], [6.724, 8.22, 5.379], [4.112, 4.807, 10.945], [4.809, 8.022, 14.914], [7.877, 6.436, 7.013], [0.592, 8.653, 8.944], [0.724, 5.132, 11.538], [10.077, 9.801, 9.428], [9.036, 0.417, 9.907], [10.219, 3.666, 14.769], [5.848, 8.368, 13.65], [7.638, 0.006, 9.189], [7.111, 5.869, 12.246], [5.473, 8.043, 17.704], [3.407, 5.007, 6.88], [8.854, 4.558, 8.808], [6.332, 4.46, 12.709], [5.357, 8.448, 6.318], [6.528, 6.161, 10.777], [4.016, 9.436, 6.66], [2.856, 9.236, 11.583], [8.147, 7.855, 6.168], [7.968, 3.675, 6.549], [6.979, 1.038, 6.841], [7.304, 10.127, 7.662], [2.136, 10.082, 12.724], [5.041, 5.922, 10.199], [6.351, 6.823, 13.366], [4.506, 4.257, 7.796], [0.11, 7.644, 7.781], [5.345, 5.358, 8.709], [3.901, 6.296, 16.586], [3.329, 9.028, 8.108], [9.567, 7.525, 5.4], [6.842, 2.643, 7.177], [7.83, 3.325, 11.048], [2.454, 2.818, 11.053], [2.187, 9.231, 14.109], [7.444, 2.668, 14.427], [5.222, 2.536, 10.988], [2.354, 5.636, 13.967], [8.667, 5.818, 12.282], [1.026, 6.377, 14.579], [10.084, 2.968, 16.225], [0.657, 10.258, 12.154], [10.233, 3.764, 24.403], [4.924, 6.577, 20.301], [8.516, 3.09, 18.774], [10.231, 10.454, 22.878], [4.982, 9.336, 22.59], [8.457, 5.582, 18.832], [6.854, 4.191, 19.178], [4.981, 6.614, 22.391], [4.982, 4.084, 22.581], [6.729, 3.764, 24.4], [3.342, 2.655, 20.015], [8.481, 9.339, 22.585], [5.035, 1.569, 20.2], [6.731, 5.202, 22.871], [10.234, 6.57, 24.343], [10.229, 1.32, 24.355], [9.297, 0.762, 18.569], [1.48, 9.334, 22.586], [10.24, 0.195, 20.774], [3.158, 5.53, 20.731], [1.48, 7.862, 23.975], [3.432, 7.943, 20.056], [0.253, 1.461, 17.23], [8.482, 4.089, 22.589], [10.177, 7.954, 20.548], [5.214, 5.294, 18.798], [7.784, 1.44, 15.468], [8.392, 6.968, 20.288], [4.989, 1.363, 22.394], [8.481, 6.616, 22.388], [3.228, 9.01, 24.405], [6.473, 7.94, 20.283], [10.294, 2.816, 20.634], [3.223, 8.964, 16.89], [8.58, 1.648, 20.267], [1.481, 2.615, 23.98], [10.153, 4.303, 19.171], [4.981, 7.863, 23.978], [0.965, 3.003, 13.955], [1.47, 0.347, 18.715], [10.233, 5.2, 22.872], [3.232, 6.567, 24.347], [1.486, 6.611, 22.389], [10.23, 9.011, 24.402], [3.231, 10.448, 22.877], [1.465, 6.83, 20.219], [6.73, 6.57, 24.346], [6.732, 9.012, 24.404], [8.482, 1.369, 22.394], [3.068, 9.536, 18.946], [1.483, 4.082, 22.585], [10.074, 9.804, 16.705], [3.232, 3.761, 24.402], [3.232, 5.2, 22.872], [8.48, 7.866, 23.973], [4.983, 2.616, 23.976], [3.234, 1.319, 24.346], [10.186, 9.439, 19.115], [1.477, 1.362, 22.397], [8.42, 8.506, 18.801], [4.579, 0.837, 15.478], [6.732, 10.454, 22.879], [1.44, 9.185, 15.823], [1.35, 8.347, 18.746], [6.689, 2.774, 20.61], [8.482, 2.616, 23.98], [3.148, 0.199, 20.728], [7.0, 10.355, 17.114], [6.736, 1.322, 24.354], [4.863, 10.548, 18.794], [6.914, 0.222, 20.422], [1.556, 1.709, 20.296], [1.188, 5.569, 18.705], [4.625, 5.126, 14.622], [10.214, 5.488, 20.786], [6.781, 5.47, 20.802], [9.086, 8.481, 11.92], [1.255, 7.242, 15.924], [1.668, 0.859, 15.958], [3.036, 1.929, 14.758], [5.66, 2.58, 18.295], [8.312, 9.999, 15.536], [6.356, 3.386, 15.445], [3.664, 3.426, 13.485], [5.931, 1.613, 16.576], [3.41, 3.355, 16.136], [1.979, 4.072, 12.518], [10.275, 6.871, 11.693], [1.073, 2.852, 18.492], [2.873, 0.946, 13.08], [7.002, 9.248, 14.305], [8.777, 3.46, 14.054], [6.569, 9.35, 18.812], [3.155, 4.358, 18.063], [9.603, 10.146, 14.082]]}, "run_times": ["melt and quench of 2 cells with the learned potential PET-MAD, 64 runs (167 atoms): 2,199 to 6,487 s each on 4 vCPUs (AMD EPYC, Intel Xeon).", "r²SCAN relaxation, 127 runs (167 atoms): 126 to 1,233 s each on 16 vCPUs (AMD EPYC, Intel Xeon).", "HSE06 single point, 4 runs (167 atoms): 661 to 1,401 s each on 16 vCPUs (AMD EPYC, Intel Xeon)."]}